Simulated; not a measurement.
{"formula": "ZnGa2Se2S2", "space_group": "C2", "property": "relaxed structure and formation energy", "method": {"name": "r²SCAN", "program": "dft", "known_error": "On compounds other than oxides and halides in our tests, it missed measured formation enthalpies by 0.06 eV per atom and volumes by 1.6% on average. Its competing phases and elements may have used any of our builds. Put on one zero, their energies agreed within 0.13 meV per atom in nine of ten, but about one magnetic run in fifty ended in another state."}, "notes": ["A learned potential took the relaxation's first steps, and DFT finished it. No distortion of lower symmetry was looked for, except any that an order of spins or orbitals brings, so the crystal may be unstable against one.", "The hull is built from a list of measured and predicted phases of these elements, in the same method. Most of those were relaxed by a learned potential and then loosely by DFT, which in a few left the potential's cell as it was.", "A label such as Ga1 counts that element's sites, in the structure's order.", "The formation energy is relative to hcp Zn, α-Ga, trigonal Se and orthorhombic S₈.", "Our list of phases has no other structure of this formula, so none was compared.", "The gap in r²SCAN is typically 20 to 30% too narrow, by our tests."], "values": {"formation_energy_eV_per_atom": -0.825, "energy_above_hull_meV_per_atom": 6, "cohesive_energy_eV_per_atom": 3.41, "band_gap_eV": 2.33, "gap_is_direct": true, "least_direct_gap_eV": 2.33, "density_g_per_cm3": 4.48, "volume_Å3_per_atom": 22.58, "magnetic_order": "none", "dimensions_of_bonding": 3, "is_polar": true, "nearest_neighbours_Å": {"Ga–S": 2.3, "Zn–S": 2.35, "Ga–Se": 2.4}, "neighbours": {"Zn": "2 S at 2.35 Å and 2 Se at 2.46 Å [ZnS₂Se₂ tetrahedron]", "Ga1": "2 S at 2.30 Å and 2 Se at 2.41 Å [GaS₂Se₂ tetrahedron, angles 107 to 113°]", "Ga2": "2 S at 2.30 Å and 2 Se at 2.40 Å [GaS₂Se₂ tetrahedron, angles 107 to 115°]", "Se": "2 Ga at 2.40 and 2.41 Å and 1 Zn at 2.46 Å", "S": "2 Ga at 2.30 Å and 1 Zn at 2.35 Å"}, "shortest_distances_of_other_pairs_Å": {"Zn–Ga": 3.74, "Ga–Ga": 3.75}, "lowest_mixture_of_other_formulas": [{"formula": "ZnGa2S4", "space_group": "I-4", "share_of_atoms": 0.5, "formation_energy_eV_per_atom": -0.891, "structure_is_from": "the Materials Project"}, {"formula": "ZnGa2Se4", "space_group": "I-4", "share_of_atoms": 0.5, "formation_energy_eV_per_atom": -0.772, "structure_is_from": "the Materials Project"}], "energy_above_that_mixture_meV_per_atom": 6}, "structure": {"cell": {"a": 7.623, "b": 10.638, "c": 5.431, "beta": 134.11}, "sites": [["Zn", "2a", 0, 0, 0], ["Ga", "2a", 0, 0.4975, 0], ["Ga", "2b", 0, 0.7401, 0.5], ["Se", "4c", 0.2324, 0.3619, 0.4951], ["S", "4c", 0.2434, 0.6241, -0.0026]], "relaxed_in": "r²SCAN", "before_relaxation": {"source": "a calculated one from the Open Quantum Materials Database", "space_group": "C2", "cell": {"a": 7.653, "b": 10.724, "c": 5.466, "beta": 134.21}, "sites": [["Zn", "2a", 0, 0, 0], ["Ga", "2a", 0, 0.499, 0], ["Ga", "2b", 0, 0.7405, 0.5], ["Se", "4c", 0.2281, 0.3612, 0.4947], ["S", "4c", 0.2474, 0.6264, 0.0042]]}}, "notes_on_the_results": {"notes": ["Through its 2 Se and 2 S, Zn shares corners with 8 Ga. Through its 2 Se and 2 S, each Ga shares corners with 4 Zn and 4 Ga (Ga–S/Se–Ga 107 to 109°).", "No moments survive from a start with parallel spins.", "The band gap is direct, at Γ."]}, "run_times": {"relaxation_and_ground_state": ["The learned potential PET-MAD, first guess at the structure, which DFT may not use (7 atoms): 14 s on 4 vCPUs (Intel Xeon).", "r²SCAN single point, 2 runs (7 atoms): 17 s (75 k-points, spin-polarised) and 19 s (245 k-points) on 4 vCPUs (AMD EPYC).", "r²SCAN relaxation (7 atoms, 75 k-points, 5 steps): 14 s on 4 vCPUs (AMD EPYC).", "r²SCAN single point with band energies, 2 runs (7 atoms, 75 k-points): 7 s (bands at 5 k-points) and 24 s (bands at 123 k-points) on 4 vCPUs (AMD EPYC).", "Together these used 6.3 vCPU-minutes."]}}